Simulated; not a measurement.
{"formula": "Ba8MgIn2", "space_group": "C2/m", "property": "magnetic moments under pressure", "method": {"name": "r²SCAN, from cells of slightly less and more volume with the shape and atoms relaxed, at 0 K", "program": "dft", "known_error": "In our tests of r²SCAN on three strongly magnetic metals, the net moment's fall with pressure was within 12% of the measured one in two of them, but three times too small in YFe₂, and in 29 crystals whose d ln m/d ln V was 1 or more, another meta-GGA found no magnetic order in half, and typically differed by a factor of two in the rest."}, "caution": "The crystal's structure or ground state is in some doubt; see the notes after the results.", "structure": {"cell": {"a": 21.628, "b": 6.084, "c": 8.626, "beta": 109.41}, "sites": [["Ba", "4i", 0.102, 0, 0.4555], ["Ba", "4i", 0.1698, 0, 0.9588], ["Ba", "4i", 0.301, 0, 0.6986], ["Ba", "4i", 0.4687, 0, 0.2185], ["Mg", "2a", 0, 0, 0], ["In", "4i", 0.3158, 0, 0.303]], "relaxed_in": "r²SCAN", "starting_structure": "a calculated one from the Alexandria database"}, "values": {"log_moment_slope_with_log_volume": 3.74, "hydrostatic_bulk_modulus_GPa": 12.0}, "ground_state": {"method": "r²SCAN", "program": "dft", "energy_above_hull_meV_per_atom": 9, "magnetic_order": "ferrimagnetic", "kind_of_order_is_decided_in_this_method": false}, "notes_on_the_results": {"notes": ["With 2% less and more volume (steps of 0.02 in ln V), and the shape and atoms relaxed, in the same magnetic order, the pressure changes by +0.25 and −0.23 GPa, which is a bulk modulus of 12.0 GPa. Each 1% of volume changes a by 0.43%, b by 0.17% and c by 0.34%, and the angles too.", "The integral of the spin density's size, which is 0.20 μB per atom, changes by −7.23% when squeezed and by +7.73% when stretched, so d ln m/d ln V is 3.74. The net moment changes by +0.002 and +0.011 μB per formula unit.", "The remaining notes are on the crystal's structure and ground state.", "The magnetic order is undecided, since a rougher run with opposed spins, which are slight within the atomic spheres, ended near or below parallel spins and wasn't followed up. DFT often gives a metal weak moments that the real one lacks, so this one's may not be real."]}, "run_times": {"this_property": ["r²SCAN relaxation in a fixed cell, 7 runs (11 atoms, 200 k-points, spin-polarised): from 66 s (1 step) to 2.6 min (4 steps) on 16 vCPUs (AMD EPYC), summing to 14 min."]}}